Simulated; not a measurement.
{"formula": "SrCa(O2)2", "space_group": "C2/m", "property": "large polarons", "method": {"name": "r²SCAN, by Fröhlich's model and Feynman's solution of it, from the band masses, the Born charges and the vibrations at Γ", "program": "dft", "known_error": "In our tests on six simple semiconductors and halides, the electrons' coupling lay within 20% of the value that follows from measurements in five (listed by Devreese, arXiv:cond-mat/0004497) and was half of it in CuCl (whose measured phonon we took from memory), and holes, edges of d or f bands and compounds of Pb, Bi or Po weren't tested."}, "notes": ["Masses are in electron masses, at the polar phonons' energy from each band edge, and α is the Fröhlich coupling. The model leaves out short-range forces, which can trap a carrier whatever its α.", "Here k is in the reciprocal vectors of the cell that is given.", "The remaining notes are on the crystal's structure and ground state.", "The gap in r²SCAN is typically 20 to 30% too narrow, by our tests."], "caution": "Some of these results are doubtful; see the notes after them.", "structure": {"cell": {"a": 6.164, "b": 4.777, "c": 5.591, "beta": 92.58}, "sites": [["Sr", "2a", 0, 0, 0], ["Ca", "2d", 0, 0.5, 0.5], ["O", "4i", 0.1102, 0, 0.452], ["O", "4i", 0.4127, 0, 0.0882]], "relaxed_in": "r²SCAN", "starting_structure": "a calculated one from the Open Quantum Materials Database"}, "values": {"electron_frohlich_coupling": 4.05, "electron_polaron_binding_meV": 211, "electron_polaron_mass_m_e": null, "hole_frohlich_coupling": null, "hole_polaron_binding_meV": null, "hole_polaron_mass_m_e": null, "mean_longitudinal_polar_phonon_meV": 48}, "ground_state": {"method": "r²SCAN", "program": "dft", "energy_above_hull_meV_per_atom": 37, "magnetic_order": "none"}, "notes_on_the_results": {"notes": ["ε∞ is 3.13 and ε₀ is 11.4, and 1/ε∞ − 1/ε₀, as a mean over directions, is 0.231. The longitudinal polar modes that screen most lie between 33 and 56 meV.", "Electrons, at a point near k = (0.53, 0.03, −0.47): the conductivity mass is 0.75, and α uses ⟨√m⟩² = 1.1. Summed over the polar modes, α is 4.05, and with a mean phonon of 49 meV the length √(ħ/2mω) is 8.6 Å. The polaron is bound by 211 meV, and its mass is 4.3. With the band's anisotropy, the coupling is taken to add to the polaron's mass as α = 5.71 would in a round band. By direction and band, the masses run from about 0.34 to 9.5 or more, so one mass stands for them only roughly. The polaron's mass counts as no value, since at so strong a coupling it rises steeply with any error in α, and the carrier may trap itself. At 0.62 Å⁻¹ from this edge the band is still within 0.05 eV of it, where even the heaviest fitted mass would put it 0.15 eV away. So the band is flatter along that way than the model takes it to be, or has another valley there, and these carriers' values are rough.", "Holes, at the zone-boundary point k = (1, 0, 0): the conductivity mass is 2.7, and α uses ⟨√m⟩² = 3.8. Summed over the polar modes, α is 7.76, and with a mean phonon of 48 meV the length √(ħ/2mω) is 4.5 Å. The polaron is bound by 450 meV, and its mass is 580. With the band's anisotropy, the coupling is taken to add to the polaron's mass as α = 11.36 would in a round band. By direction and band, the masses run from about 1.0 to 13 or more, so one mass stands for them only roughly. The polaron's binding and mass are unsure, since so strongly coupled a carrier may well trap itself and hop, which a large polaron's model doesn't describe. None of these numbers for the holes counts as a value, since in r²SCAN another valley at the zone-boundary point k = (0.5, 0.5, −0.5), or a flat stretch of the band, lies within 0.05 eV of their edge, and the model leaves that out.", "The remaining notes are on the crystal's structure and ground state.", "Another structure of this formula, one from OQMD in space group C2, lies 19 meV per atom below the crystal."]}, "run_times": {"this_property": ["r²SCAN DFPT Γ-point phonons, permittivity and Born charges with their ground state (6 atoms, 196 k-points, further k-points of its own for the field's response): 18 s on 16 vCPUs (Intel Xeon).", "r²SCAN single point with band energies, 8 runs (6 atoms, 100 k-points): from 7 s (bands at 1 k-point) to 12 s (bands at 105 k-points) on 4 vCPUs (AMD EPYC), summing to 70 s.", "Together these used 9.5 vCPU-minutes."]}}